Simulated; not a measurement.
{"material": "P6₃mc MoN(10-11) on Cmcm NbB(111)", "family": "joints between two conductors", "design": {"substrate": "NbB", "film": "MoN", "fit": 1}, "method": "One abrupt interface between two stoichiometric slabs in vacuum, at 0 K, with the film strained to the substrate. Indices are on the axes of each space group's standard setting. Each crystal was relaxed beforehand in r²SCAN+rVV10 in VASP. The learned potential PET-MAD ranked its faces and endings, and with D3 chose the arrangement, and but for magnetic metals and some other magnets set the film's thinning and inner displacements and each slab's far face, which DFT holds as they are. r²SCAN+rVV10 in our DFT code (PAW, 480 eV, dipole correction) relaxed up to 6 Å on each side of the interface, and the same atoms of each slab alone, for up to three pairs of endings. The values are those of the pair with the highest work of separation less the cost of its two cuts, which is the potential's less what the bare slabs gain in DFT.", "check_against_measurements": {"summary": "The works were compared with published values for 30 pairs. The 6 pairs of solid elements, whose values rest on estimated surface energies, were 0.27 J/m² off (root mean square), but the 24 of a metal on a carbide, nitride or boride, mostly measured as liquid drops and then raised by 28% (the median by which the solid metals' calculated surface energies exceed their liquids' measured surface tensions), were 1.3 J/m² too high on average, and their differences hardly beat predicting none (1.15 against 1.26 J/m²). The work functions of 41 faces, nearly all of elements, were 0.31 eV off, and 0.11 eV too low on average. Works between other compounds, and the distance, are unchecked. About a fifth of the library was added after this comparison: most of its magnets, ordered alloys and semimetals, every crystal of over 24 atoms, and those with Pr, Nd or a noble gas.", "properties": {"work of separation": {"bar": "missed, with an error in a change of 1.18 J/m², against a bar of 0.45 and 1.44 for predicting no change", "least_change_taken_as_resolved": "1.45 J/m²"}, "contact potential": {"bar": "missed, with an error in a change of 0.41 eV, against a bar of 0.30 and 0.82 for predicting no change", "least_change_taken_as_resolved": "0.45 eV"}}}, "warnings": ["Nothing tests how far the two crystals would react in time, or whether this interface could be grown. Other faces, endings or oxygen contents can give very different values."], "substrate": {"formula": "NbB", "space_group": "Cmcm", "lattice_lengths_A": [3.292, 8.725, 3.164], "face": "(111)", "cells_in_the_ending": 1, "outer_planes_before_relaxing": "NbB, NbB at 0.7 Å, NbB at 2.3 Å, NbB at 3.0 Å", "on_the_relaxed_bare_face": "each element's outermost atom lies at a depth of 0.0 Å for B and 0.1 Å for Nb", "bare_work_function_eV": 4.23}, "film": {"formula": "MoN", "space_group": "P6_3mc", "lattice_lengths_A": [5.733, 5.733, 5.637], "face": "(10-11)", "cells_in_the_ending": 1, "outer_planes_before_relaxing": "N₂, Mo₄N at 0.5 Å, N at 0.7 Å, Mo₄N₂ at 2.1 Å", "on_the_relaxed_bare_face": "each element's outermost atom lies at a depth of 0.0 Å for N and 0.4 Å for Mo", "note": "The lattice lengths are the unstrained crystal's, and the bare levels the strained film's.", "bare_work_function_eV": 3.82}, "fit": "2 cells of MoN(10-11) on 4 of NbB(111), with [1-210] along [11-2], in 82.4 Å² and 224 atoms; the film is strained by −1.1% and −3.4% in the plane and +1.5% along its normal", "values": {"work_of_separation_J_per_m2": 4.51, "shortest_distance_across_A": 1.98, "contact_potential_eV": -0.41}, "standard_errors": {}, "definitions": {"work_of_separation_J_per_m2": "The energy to part the interface into two relaxed slabs, with the film still strained.", "shortest_distance_across_A": "The shortest distance between an atom of the substrate and one of the film.", "contact_potential_eV": "The film's work function less the substrate's, on the bare faces that join."}, "search": ["the learned potential PET-MAD, with D3's dispersion, relaxed 32 placings, and has a work of separation of 4.91 J/m² for this one", "NbB ends, before relaxing and in one cell of its face, in NbB, NbB at 0.7 Å, NbB at 2.3 Å, NbB at 3.0 Å", "MoN ends, before relaxing and in one cell of its face, in N₂, Mo₄N at 0.5 Å, N at 0.7 Å, Mo₄N₂ at 2.1 Å"], "other_endings": [], "bonding": "shortest distance across 1.98 Å (N–Nb, the film's atom first); contacts within 1.17 times their covalent radii and 0.7 Å of both atoms' shortest: N–Nb 9.7 per nm² at 1.98–2.66 Å, Mo–B 12.1 per nm² at 2.11–2.74 Å, Mo–Nb 7.3 per nm² at 2.74–3.02 Å", "structure": {"cell_A": [[3.379, 4.509, 0.0], [-11.506, 9.018, 0.0], [0.0, 0.0, 40.32]], "symbols": "B Nb Nb B B Nb Nb B B Nb Nb B B Nb Nb B B Nb Nb B B Nb Nb B B Nb Nb B B Nb Nb B B Nb Nb B B Nb Nb B B Nb Nb B B Nb Nb B B Nb Nb B B Nb Nb B B Nb Nb B B Nb Nb B B Nb Nb B B Nb Nb B B Nb Nb B B Nb Nb B B Nb Nb B B Nb Nb B B Nb Nb B B Nb Nb B N N Mo Mo Mo Mo N N N N Mo Mo Mo Mo N N N N Mo Mo Mo Mo N N N N Mo Mo Mo Mo N N N N Mo Mo Mo Mo N N N N Mo Mo Mo Mo N N N N Mo Mo Mo Mo N N N N Mo Mo Mo Mo N N N N Mo Mo Mo Mo N N N N Mo Mo Mo Mo N N N N Mo Mo Mo Mo N N N N Mo Mo Mo Mo N N N N Mo Mo Mo Mo N N N N Mo Mo Mo Mo N N N N Mo Mo Mo Mo N N N N Mo Mo Mo Mo N N", "substrate_atoms": 96, "positions_from_the_learned_potential_A": [[-4.54, 8.38, 6.65], [-5.63, 4.51, 6.75], [-3.34, 6.33, 7.25], [-5.64, 7.07, 7.27], [-2.18, 7.75, 8.74], [-4.46, 8.5, 8.96], [-5.56, 5.74, 9.37], [-3.28, 6.48, 9.58], [-4.38, 7.16, 10.95], [-2.1, 7.91, 11.15], [-3.19, 5.16, 11.6], [-5.48, 5.89, 11.79], [-2.01, 6.59, 13.16], [-4.29, 7.32, 13.35], [-5.39, 4.58, 13.81], [-3.11, 5.33, 13.98], [-4.21, 6.01, 15.37], [-1.92, 6.73, 15.54], [-4.21, 8.48, 16.03], [-5.31, 4.75, 16.19], [-1.81, 5.46, 17.55], [-4.14, 6.13, 17.85], [-6.5, 7.95, 18.23], [-4.16, 8.51, 18.32], [-9.1, 8.38, 6.65], [-6.81, 9.02, 6.75], [-7.91, 6.33, 7.25], [-6.82, 11.58, 7.27], [-6.74, 7.75, 8.74], [-9.03, 8.5, 8.96], [-6.75, 10.25, 9.37], [-7.85, 6.48, 9.58], [-8.95, 7.16, 10.95], [-6.66, 7.91, 11.15], [-4.38, 9.67, 11.6], [-6.66, 10.4, 11.79], [-6.57, 6.59, 13.16], [-8.86, 7.32, 13.35], [-6.57, 9.09, 13.81], [-4.29, 9.83, 14.01], [-5.38, 10.51, 15.38], [-6.49, 6.73, 15.59], [-8.77, 8.49, 15.93], [-6.47, 9.26, 16.21], [-6.43, 5.38, 17.65], [-5.28, 10.64, 17.89], [-7.56, 12.41, 18.1], [-8.68, 8.57, 18.06], [1.22, 3.87, 6.65], [-11.38, 9.02, 6.75], [-9.09, 10.84, 7.25], [0.12, 2.56, 7.27], [-7.93, 12.26, 8.74], [1.29, 3.99, 8.96], [0.19, 1.23, 9.37], [-9.03, 10.99, 9.58], [1.37, 2.65, 10.95], [-7.85, 12.41, 11.15], [-8.95, 9.67, 11.6], [0.28, 1.38, 11.79], [-7.76, 11.1, 13.16], [1.46, 2.81, 13.35], [-11.15, 9.09, 13.8], [-8.86, 9.84, 13.98], [-9.96, 10.51, 15.37], [-7.68, 11.23, 15.54], [1.54, 3.97, 16.02], [-11.07, 9.26, 16.18], [-7.57, 9.96, 17.56], [-9.9, 10.63, 17.84], [-0.74, 3.45, 18.24], [1.59, 4.0, 18.32], [-3.35, 3.87, 6.65], [-1.06, 4.51, 6.75], [-2.15, 1.82, 7.25], [-1.07, 7.07, 7.27], [-0.99, 3.25, 8.74], [-3.28, 3.99, 8.96], [-0.99, 5.74, 9.37], [-2.09, 1.97, 9.58], [-3.2, 2.65, 10.95], [-0.91, 3.4, 11.15], [1.37, 5.16, 11.6], [-0.91, 5.89, 11.79], [-0.82, 2.08, 13.16], [-3.1, 2.81, 13.35], [-0.81, 4.58, 13.81], [1.46, 5.32, 14.01], [0.37, 6.01, 15.38], [-0.74, 2.22, 15.59], [-3.02, 3.99, 15.95], [-0.71, 4.76, 16.22], [-0.68, 0.86, 17.64], [0.48, 6.13, 17.89], [-1.8, 7.92, 18.13], [-2.93, 4.06, 18.08], [-4.77, 5.34, 33.67], [-3.07, 7.59, 33.66], [-3.36, 9.56, 33.22], [-7.2, 10.79, 33.23], [-8.87, 8.54, 33.23], [-5.06, 7.32, 33.21], [-7.24, 7.24, 33.17], [-5.54, 9.49, 33.2], [-6.75, 12.25, 31.76], [-8.47, 10.01, 31.74], [-6.83, 8.73, 31.66], [-3.15, 7.57, 31.51], [-4.8, 5.38, 31.54], [-5.15, 10.94, 31.66], [-3.5, 9.65, 31.17], [-5.23, 7.44, 31.11], [-7.92, 7.78, 30.0], [-6.29, 10.07, 29.97], [-6.6, 12.18, 29.52], [-6.36, 6.45, 29.5], [-4.61, 8.85, 29.5], [-8.36, 9.82, 29.51], [-3.04, 7.47, 29.27], [-4.66, 5.17, 29.34], [-5.89, 7.97, 28.02], [-4.31, 10.3, 27.94], [-2.62, 9.02, 27.82], [-6.41, 10.01, 27.78], [-8.0, 7.91, 27.82], [-4.35, 6.56, 27.74], [-6.68, 12.12, 27.4], [-8.48, 9.95, 27.32], [-3.74, 8.04, 26.22], [-5.53, 5.84, 26.15], [-5.8, 7.96, 25.76], [-9.59, 8.97, 25.74], [-7.86, 11.42, 25.8], [-4.2, 10.09, 25.74], [-6.32, 10.01, 25.51], [-7.9, 7.7, 25.6], [-1.73, 8.24, 24.32], [-3.48, 6.05, 24.2], [-5.86, 11.54, 24.04], [-5.58, 5.77, 23.97], [-3.85, 8.17, 24.03], [-7.6, 9.14, 24.03], [-5.93, 7.9, 23.56], [-4.29, 10.2, 23.56], [-6.98, 10.54, 22.43], [-8.73, 8.35, 22.42], [-1.62, 8.25, 22.13], [-5.35, 9.33, 21.89], [-7.13, 7.02, 21.91], [-7.45, 12.59, 22.05], [-5.48, 5.76, 21.77], [-3.7, 8.01, 21.85], [-5.03, 10.74, 20.3], [-6.66, 8.45, 20.37], [-4.97, 7.24, 20.35], [-8.8, 8.38, 20.21], [-7.18, 10.47, 20.15], [-3.32, 9.51, 20.14], [-9.22, 10.39, 19.96], [-3.49, 5.88, 19.95], [-8.83, 12.1, 33.67], [-10.52, 9.84, 33.66], [0.7, 2.8, 33.22], [-3.13, 4.02, 33.23], [-1.43, 6.29, 33.23], [2.39, 5.07, 33.21], [0.2, 4.98, 33.17], [-1.48, 2.73, 33.2], [-2.68, 5.49, 31.76], [-1.03, 7.76, 31.74], [0.62, 6.48, 31.66], [-10.59, 9.83, 31.51], [-8.86, 12.15, 31.54], [-1.09, 4.17, 31.66], [0.57, 2.89, 31.17], [2.22, 5.18, 31.11], [-0.48, 5.53, 30.0], [-2.22, 3.31, 29.97], [-2.54, 5.41, 29.52], [1.09, 4.2, 29.5], [-0.55, 2.09, 29.5], [-0.92, 7.56, 29.51], [-10.49, 9.73, 29.27], [-8.73, 11.93, 29.34], [1.55, 5.71, 28.02], [-0.25, 3.53, 27.94], [1.44, 2.26, 27.82], [-2.35, 3.25, 27.78], [-0.56, 5.66, 27.82], [3.09, 4.31, 27.74], [-2.61, 5.36, 27.4], [-1.04, 7.69, 27.32], [0.32, 1.28, 26.22], [1.92, 3.59, 26.15], [1.64, 5.71, 25.76], [-2.15, 6.72, 25.74], [-3.79, 4.66, 25.8], [-0.14, 3.33, 25.74], [-2.26, 3.25, 25.51], [-0.46, 5.45, 25.6], [-9.17, 10.51, 24.27], [-7.55, 12.82, 24.21], [-1.78, 4.78, 24.04], [1.83, 3.55, 24.0], [0.23, 1.41, 24.03], [-0.17, 6.87, 24.01], [1.52, 5.66, 23.58], [-0.23, 3.44, 23.52], [-2.91, 3.78, 22.5], [-1.31, 6.1, 22.32], [-9.05, 10.46, 22.05], [-1.37, 2.46, 21.91], [0.38, 4.87, 21.9], [-3.39, 5.8, 22.03], [2.0, 3.54, 21.8], [0.33, 1.2, 21.82], [-0.91, 3.92, 20.39], [0.7, 6.23, 20.28], [2.44, 5.03, 20.14], [-1.45, 5.9, 20.01], [-3.05, 3.84, 20.24], [0.77, 2.7, 20.35], [-1.73, 8.02, 20.12], [-7.49, 12.6, 20.06]], "relaxed_positions_A": [[-4.54, 8.38, 6.65], [-5.63, 4.51, 6.75], [-3.34, 6.33, 7.25], [-5.64, 7.07, 7.27], [-2.18, 7.75, 8.74], [-4.46, 8.5, 8.96], [-5.56, 5.74, 9.37], [-3.28, 6.48, 9.58], [-4.38, 7.16, 10.95], [-2.1, 7.91, 11.15], [-3.19, 5.16, 11.6], [-5.48, 5.89, 11.79], [-2.01, 6.59, 13.16], [-4.29, 7.32, 13.35], [-5.39, 4.58, 13.8], [-3.11, 5.33, 13.98], [-4.2, 6.01, 15.38], [-1.93, 6.73, 15.55], [-4.2, 8.5, 16.04], [-5.3, 4.75, 16.19], [-1.8, 5.45, 17.56], [-4.13, 6.11, 17.88], [-6.47, 7.98, 18.23], [-4.16, 8.56, 18.36], [-9.1, 8.38, 6.65], [-6.81, 9.02, 6.75], [-7.91, 6.33, 7.25], [-6.82, 11.58, 7.27], [-6.74, 7.75, 8.74], [-9.03, 8.5, 8.96], [-6.75, 10.25, 9.37], [-7.85, 6.48, 9.58], [-8.95, 7.16, 10.95], [-6.66, 7.91, 11.15], [-4.38, 9.67, 11.6], [-6.66, 10.4, 11.79], [-6.57, 6.59, 13.16], [-8.86, 7.32, 13.35], [-6.57, 9.09, 13.8], [-4.29, 9.83, 14.0], [-5.38, 10.52, 15.38], [-6.48, 6.73, 15.59], [-8.78, 8.5, 15.94], [-6.46, 9.27, 16.2], [-6.42, 5.41, 17.67], [-5.28, 10.66, 17.84], [-7.57, 12.43, 18.15], [-8.67, 8.57, 18.08], [1.22, 3.87, 6.65], [-11.38, 9.02, 6.75], [-9.09, 10.84, 7.25], [0.12, 2.56, 7.27], [-7.93, 12.26, 8.74], [1.29, 3.99, 8.96], [0.19, 1.23, 9.37], [-9.03, 10.99, 9.58], [1.37, 2.65, 10.95], [-7.85, 12.41, 11.15], [-8.95, 9.67, 11.6], [0.28, 1.38, 11.79], [-7.76, 11.1, 13.16], [1.46, 2.81, 13.35], [-11.15, 9.09, 13.8], [-8.86, 9.84, 13.98], [-9.96, 10.53, 15.38], [-7.68, 11.24, 15.54], [1.55, 3.99, 16.04], [-11.05, 9.26, 16.18], [-7.56, 9.97, 17.55], [-9.88, 10.62, 17.88], [-0.72, 3.47, 18.23], [1.6, 4.03, 18.36], [-3.35, 3.87, 6.65], [-1.06, 4.51, 6.75], [-2.15, 1.82, 7.25], [-1.07, 7.07, 7.27], [-0.99, 3.25, 8.74], [-3.28, 3.99, 8.96], [-0.99, 5.74, 9.37], [-2.09, 1.97, 9.58], [-3.2, 2.65, 10.95], [-0.91, 3.4, 11.15], [1.37, 5.16, 11.6], [-0.91, 5.89, 11.79], [-0.82, 2.08, 13.16], [-3.1, 2.81, 13.35], [-0.82, 4.58, 13.81], [1.46, 5.32, 14.0], [0.37, 6.01, 15.38], [-0.73, 2.22, 15.59], [-3.03, 3.99, 15.95], [-0.71, 4.76, 16.2], [-0.67, 0.89, 17.66], [0.47, 6.14, 17.86], [-1.82, 7.93, 18.17], [-2.92, 4.05, 18.09], [-4.73, 5.37, 33.73], [-3.04, 7.62, 33.71], [-3.33, 9.6, 33.28], [-7.16, 10.82, 33.29], [-8.84, 8.57, 33.28], [-5.03, 7.35, 33.27], [-7.21, 7.27, 33.23], [-5.51, 9.52, 33.26], [-6.71, 12.29, 31.81], [-8.44, 10.05, 31.8], [-6.79, 8.76, 31.72], [-3.12, 7.6, 31.57], [-4.76, 5.41, 31.59], [-5.12, 10.97, 31.72], [-3.47, 9.69, 31.23], [-5.19, 7.47, 31.17], [-7.89, 7.82, 30.06], [-6.26, 10.11, 30.03], [-6.57, 12.21, 29.58], [-6.33, 6.49, 29.55], [-4.58, 8.88, 29.56], [-8.33, 9.85, 29.57], [-3.01, 7.51, 29.33], [-4.63, 5.2, 29.4], [-5.86, 8.0, 28.08], [-4.28, 10.33, 28.0], [-2.59, 9.05, 27.87], [-6.38, 10.04, 27.84], [-7.97, 7.95, 27.88], [-4.32, 6.6, 27.8], [-6.64, 12.15, 27.46], [-8.45, 9.98, 27.38], [-3.71, 8.07, 26.28], [-5.49, 5.87, 26.2], [-5.77, 8.0, 25.82], [-9.56, 9.01, 25.8], [-7.82, 11.46, 25.85], [-4.17, 10.12, 25.8], [-6.29, 10.04, 25.57], [-7.87, 7.73, 25.65], [-1.67, 8.28, 24.35], [-3.43, 6.09, 24.24], [-5.83, 11.56, 24.09], [-5.55, 5.8, 24.05], [-3.78, 8.21, 24.08], [-7.56, 9.16, 24.06], [-5.85, 7.93, 23.66], [-4.24, 10.24, 23.6], [-6.94, 10.58, 22.48], [-8.72, 8.42, 22.47], [-1.57, 8.32, 22.15], [-5.33, 9.31, 21.95], [-7.04, 7.13, 22.02], [-7.42, 12.62, 22.09], [-5.44, 5.81, 21.86], [-3.65, 8.05, 21.89], [-4.97, 10.79, 20.48], [-6.61, 8.47, 20.37], [-4.93, 7.29, 20.4], [-8.73, 8.41, 20.18], [-7.14, 10.49, 20.21], [-3.3, 9.55, 20.2], [-9.18, 10.43, 20.03], [-3.46, 5.94, 19.98], [-8.8, 12.14, 33.73], [-10.48, 9.88, 33.71], [0.74, 2.83, 33.28], [-3.1, 4.06, 33.29], [-1.4, 6.32, 33.28], [2.42, 5.1, 33.27], [0.24, 5.02, 33.23], [-1.45, 2.76, 33.26], [-2.65, 5.52, 31.81], [-1.0, 7.79, 31.8], [0.65, 6.51, 31.72], [-10.56, 9.86, 31.57], [-8.83, 12.18, 31.59], [-1.05, 4.21, 31.72], [0.6, 2.92, 31.23], [2.25, 5.22, 31.17], [-0.45, 5.56, 30.06], [-2.19, 3.34, 30.03], [-2.51, 5.45, 29.58], [1.12, 4.23, 29.55], [-0.51, 2.12, 29.56], [-0.89, 7.6, 29.57], [-10.45, 9.76, 29.33], [-8.69, 11.97, 29.4], [1.58, 5.74, 28.08], [-0.22, 3.57, 28.0], [1.47, 2.29, 27.87], [-2.32, 3.28, 27.84], [-0.53, 5.69, 27.88], [3.12, 4.34, 27.8], [-2.58, 5.39, 27.46], [-1.01, 7.73, 27.38], [0.35, 1.31, 26.28], [1.95, 3.62, 26.2], [1.67, 5.74, 25.82], [-2.12, 6.75, 25.8], [-3.76, 4.69, 25.85], [-0.11, 3.36, 25.8], [-2.23, 3.28, 25.57], [-0.43, 5.48, 25.65], [-9.11, 10.54, 24.32], [-7.5, 12.85, 24.27], [-1.75, 4.81, 24.09], [1.9, 3.57, 24.05], [0.28, 1.44, 24.08], [-0.13, 6.91, 24.07], [1.57, 5.69, 23.64], [-0.17, 3.48, 23.59], [-2.86, 3.81, 22.55], [-1.26, 6.16, 22.4], [-9.01, 10.55, 22.11], [-1.32, 2.5, 21.95], [0.45, 4.9, 21.96], [-3.33, 5.84, 22.06], [2.04, 3.6, 21.86], [0.38, 1.24, 21.88], [-0.85, 3.96, 20.42], [0.76, 6.29, 20.37], [2.48, 5.07, 20.17], [-1.39, 5.97, 20.2], [-2.99, 3.93, 20.2], [0.8, 2.74, 20.39], [-1.66, 8.11, 20.15], [-7.43, 12.62, 20.11]], "largest_force_eV_per_A": 0.059}, "run_times": ["structure search with the learned potential PET-MAD and D3 (224 atoms): 382 s on 16 vCPUs (AMD EPYC).", "r²SCAN+rVV10 relaxation of a slab in our DFT code, 3 runs (96 to 224 atoms): 97 to 1,942 s each on 16 vCPUs (AMD EPYC).", "r²SCAN+rVV10 single point of a slab in our DFT code, 3 runs (96 to 224 atoms): 35 to 824 s each on 16 vCPUs (AMD EPYC, Intel Xeon)."]}